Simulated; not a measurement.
{"material": "amorphous Si₁O₁.₄₅N₀.₃₆ on 4H-SiC", "family": "amorphous insulators on GaN and silicon carbide", "design": {"channel": "4H-SiC", "host": "Si", "guest": null, "share": 0.3, "nitrogen": 0.2}, "what": "one periodic stack of amorphous Si₁O₁.₄₅N₀.₃₆ and 4H-SiC(0001), with two interfaces", "formula": "C120H24N16O66Si159", "method": "Quenched from the melt with the learned potential PET-MAD, and partly relaxed in r²SCAN with the channel's inner planes held. The barriers use this stack's line-up, HSE06 edges for the channel, and dielectric-dependent PBE0 edges for the vibrating glass. The channel is two mirrored halves, whose backs are capped with hydrogen and face each other across a gap.", "check_against_measurements": {"summary": "Barriers for holes were compared with 18 photoemission values from three groups, mostly of simple oxides on GaN. A change of insulator within one group's values was 0.63 eV off, against 1.03 eV for predicting no change, but among the metal oxides alone it was hardly better than predicting no change. Barriers for electrons failed the same check (1.6 eV off, no better than no change), and oxynitrides, the interface's own dipole and the other properties are unchecked.", "properties": {"barrier for holes": {"bar": "missed, with an error in a change of 0.63 eV, where 0.5 was allowed and predicting no change gives 1.03", "least_change_taken_as_resolved": "0.65 eV"}}, "failed": {"barrier for electrons": "an error in a change of 1.63 eV, against a bar of 0.50 and 1.60 for predicting no change"}}, "known_limit": "Against 12 measured cases on GaN and SiC, ten of this method's conduction edges were within about 0.8 eV, as often high as low. MgO's was about 3 eV too low, and that of an oxide of Al and Ti 1.5 eV too high. So a change in the barrier for electrons between insulators was no better than predicting none.", "caveats": ["By our own rule, a cell is partly crystallised if its cations' strongest Bragg peak is over half a perfect crystal's. Glassy ones have 0.15 to 0.4 of it, and some lie between.", "The hybrid's gaps of these glasses can miss those of real films by about 2 eV either way. Silica's is 9.9 eV against a measured 8.9 (Afanas'ev and Stesmans, 2000), and MgO's barriers on GaN are 2.3 eV for holes and 0.1 for electrons, against a measured 1.2 and 2.8 (Supardan and colleagues, 2019)."], "against_photoemission": "This very pair wasn't compared. In the check's SiO₂ on 4H-SiC, the insulator's conduction edge over the channel's valence edge is 0.13 eV above one group's measured value, and the barrier for holes is 0.88 eV above one group's measured value. Nitrogen moves the valence edge, and this design may miss by another amount.", "quench_ps": 13.8, "partly_crystallised": false, "strongest_bragg_peak_of_the_cations": 0.198, "barriers_ev": {"electrons": 1.329, "holes": 2.937}, "r2scan_gap_at_one_k_point_ev": 1.686, "largest_force_left_ev_angstrom": 0.097, "structure_from_learned_potential": {"lattice_angstrom": [[9.228, 5.328, 0.0], [-9.228, 5.328, 0.0], [0.0, 0.0, 44.704]], "sites_fractional": [["Si", 0.999, 0.4991, 0.6137], ["Si", 0.1618, 0.832, 0.6122], ["Si", 0.0029, 0.0009, 0.6126], ["Si", 0.1647, 0.332, 0.6143], ["Si", 0.3298, 0.6705, 0.6116], ["Si", 0.3291, 0.1698, 0.6128], ["Si", 0.4977, 0.5072, 0.6127], ["Si", 0.6697, 0.8437, 0.6148], ["Si", 0.5052, 0.0016, 0.6148], ["Si", 0.6603, 0.3308, 0.614], ["Si", 0.8269, 0.6661, 0.6135], ["Si", 0.8356, 0.1705, 0.6116], ["C", 0.1619, 0.6665, 0.5978], ["C", 0.3348, 0.0017, 0.6009], ["C", 0.1653, 0.1672, 0.5982], ["C", 0.3302, 0.5019, 0.5991], ["C", 0.5012, 0.8357, 0.5994], ["C", 0.498, 0.3372, 0.5996], ["C", 0.6653, 0.6729, 0.5996], ["C", 0.8362, 0.0039, 0.5992], ["C", 0.667, 0.1686, 0.5989], ["C", 0.8292, 0.4983, 0.6008], ["C", 0.9962, 0.832, 0.5981], ["C", 0.9991, 0.3354, 0.5985], ["Si", 0.1653, 0.6662, 0.5563], ["Si", 0.3339, 0.0002, 0.5575], ["Si", 0.1662, 0.1666, 0.5565], ["Si", 0.3326, 0.5001, 0.5569], ["Si", 0.5006, 0.8339, 0.557], ["Si", 0.4996, 0.3341, 0.557], ["Si", 0.6665, 0.6684, 0.5571], ["Si", 0.8339, 0.0005, 0.5567], ["Si", 0.6668, 0.1672, 0.5567], ["Si", 0.8327, 0.4995, 0.5575], ["Si", 0.9992, 0.8328, 0.5565], ["Si", 0.9999, 0.3338, 0.5567], ["C", 0.1667, 0.5, 0.5427], ["C", 0.3333, 0.8333, 0.5427], ["C", 0.1667, 1.0, 0.5427], ["C", 0.3333, 0.3333, 0.5427], ["C", 0.5, 0.6667, 0.5427], ["C", 0.5, 0.1667, 0.5427], ["C", 0.6667, 0.5, 0.5427], ["C", 0.8333, 0.8333, 0.5427], ["C", 0.6667, 1.0, 0.5427], ["C", 0.8333, 0.3333, 0.5427], ["C", 0.0, 0.6667, 0.5427], ["C", 0.0, 0.1667, 0.5427], ["Si", 0.1667, 0.5, 0.5004], ["Si", 0.3333, 0.8333, 0.5004], ["Si", 0.1667, 1.0, 0.5004], ["Si", 0.3333, 0.3333, 0.5004], ["Si", 0.5, 0.6667, 0.5004], ["Si", 0.5, 0.1667, 0.5004], ["Si", 0.6667, 0.5, 0.5004], ["Si", 0.8333, 0.8333, 0.5004], ["Si", 0.6667, 1.0, 0.5004], ["Si", 0.8333, 0.3333, 0.5004], ["Si", 0.0, 0.6667, 0.5004], ["Si", 0.0, 0.1667, 0.5004], ["C", 0.1667, 0.6667, 0.4863], ["C", 0.3333, 0.0, 0.4863], ["C", 0.1667, 0.1667, 0.4863], ["C", 0.3333, 0.5, 0.4863], ["C", 0.5, 0.8333, 0.4863], ["C", 0.5, 0.3333, 0.4863], ["C", 0.6667, 0.6667, 0.4863], ["C", 0.8333, 0.0, 0.4863], ["C", 0.6667, 0.1667, 0.4863], ["C", 0.8333, 0.5, 0.4863], ["C", 0.0, 0.8333, 0.4863], ["C", 0.0, 0.3333, 0.4863], ["Si", 0.1667, 0.6667, 0.444], ["Si", 0.3333, 0.0, 0.444], ["Si", 0.1667, 0.1667, 0.444], ["Si", 0.3333, 0.5, 0.444], ["Si", 0.5, 0.8333, 0.444], ["Si", 0.5, 0.3333, 0.444], ["Si", 0.6667, 0.6667, 0.444], ["Si", 0.8333, 0.0, 0.444], ["Si", 0.6667, 0.1667, 0.444], ["Si", 0.8333, 0.5, 0.444], ["Si", 0.0, 0.8333, 0.444], ["Si", 0.0, 0.3333, 0.444], ["C", 1.0, 0.5, 0.4301], ["C", 0.1667, 0.8333, 0.4301], ["C", 0.0, 0.0, 0.4301], ["C", 0.1667, 0.3333, 0.4301], ["C", 0.3333, 0.6667, 0.4301], ["C", 0.3333, 0.1667, 0.4301], ["C", 0.5, 0.5, 0.4301], ["C", 0.6667, 0.8333, 0.4301], ["C", 0.5, 1.0, 0.4301], ["C", 0.6667, 0.3333, 0.4301], ["C", 0.8333, 0.6667, 0.4301], ["C", 0.8333, 0.1667, 0.4301], ["Si", 1.0, 0.5, 0.3877], ["Si", 0.1667, 0.8333, 0.3877], ["Si", 0.0, 0.0, 0.3877], ["Si", 0.1667, 0.3333, 0.3877], ["Si", 0.3333, 0.6667, 0.3877], ["Si", 0.3333, 0.1667, 0.3877], ["Si", 0.5, 0.5, 0.3877], ["Si", 0.6667, 0.8333, 0.3877], ["Si", 0.5, 1.0, 0.3877], ["Si", 0.6667, 0.3333, 0.3877], ["Si", 0.8333, 0.6667, 0.3877], ["Si", 0.8333, 0.1667, 0.3877], ["C", 0.1667, 0.6667, 0.3736], ["C", 0.3333, 0.0, 0.3736], ["C", 0.1667, 0.1667, 0.3736], ["C", 0.3333, 0.5, 0.3736], ["C", 0.5, 0.8333, 0.3736], ["C", 0.5, 0.3333, 0.3736], ["C", 0.6667, 0.6667, 0.3736], ["C", 0.8333, 0.0, 0.3736], ["C", 0.6667, 0.1667, 0.3736], ["C", 0.8333, 0.5, 0.3736], ["C", 0.0, 0.8333, 0.3736], ["C", 0.0, 0.3333, 0.3736], ["H", 0.1667, 0.6667, 0.3497], ["H", 0.3333, 0.0, 0.3497], ["H", 0.1667, 0.1667, 0.3497], ["H", 0.3333, 0.5, 0.3497], ["H", 0.5, 0.8333, 0.3497], ["H", 0.5, 0.3333, 0.3497], ["H", 0.6667, 0.6667, 0.3497], ["H", 0.8333, 0.0, 0.3497], ["H", 0.6667, 0.1667, 0.3497], ["H", 0.8333, 0.5, 0.3497], ["H", 0.0, 0.8333, 0.3497], ["H", 0.0, 0.3333, 0.3497], ["Si", 0.9979, 0.4992, 0.0029], ["Si", 0.1681, 0.8327, 0.9972], ["Si", 0.9946, 0.0053, 0.9975], ["Si", 0.1646, 0.3415, 0.002], ["Si", 0.3402, 0.6794, 0.0006], ["Si", 0.3322, 0.1748, 0.9977], ["Si", 0.5008, 0.5087, 0.0027], ["Si", 0.6727, 0.8351, 0.0004], ["Si", 0.5104, 0.0093, 0.9978], ["Si", 0.6669, 0.3457, 0.9984], ["Si", 0.8346, 0.667, 0.9988], ["Si", 0.8317, 0.1728, 0.0021], ["C", 0.1678, 0.67, 0.0141], ["C", 0.3359, 0.0043, 0.0101], ["C", 0.1645, 0.1701, 0.0129], ["C", 0.3338, 0.5085, 0.0155], ["C", 0.5076, 0.8423, 0.0139], ["C", 0.4987, 0.3377, 0.0139], ["C", 0.6709, 0.6692, 0.0149], ["C", 0.8332, 0.0049, 0.0147], ["C", 0.6659, 0.1767, 0.0138], ["C", 0.8334, 0.5037, 0.0147], ["C", 0.002, 0.8379, 0.0111], ["C", 0.9987, 0.3346, 0.0163], ["Si", 0.167, 0.6676, 0.0564], ["Si", 0.3339, 0.0009, 0.0548], ["Si", 0.1659, 0.1666, 0.0557], ["Si", 0.3333, 0.5017, 0.057], ["Si", 0.5018, 0.8354, 0.0562], ["Si", 0.4998, 0.3334, 0.0561], ["Si", 0.6678, 0.6671, 0.0567], ["Si", 0.8335, 0.0007, 0.0564], ["Si", 0.6658, 0.1685, 0.0561], ["Si", 0.8326, 0.5004, 0.0566], ["Si", 0.0006, 0.8343, 0.055], ["Si", 0.9999, 0.3331, 0.0575], ["C", 0.1667, 0.5, 0.0703], ["C", 0.3333, 0.8333, 0.0703], ["C", 0.1667, 1.0, 0.0703], ["C", 0.3333, 0.3333, 0.0703], ["C", 0.5, 0.6667, 0.0703], ["C", 0.5, 0.1667, 0.0703], ["C", 0.6667, 0.5, 0.0703], ["C", 0.8333, 0.8333, 0.0703], ["C", 0.6667, 1.0, 0.0703], ["C", 0.8333, 0.3333, 0.0703], ["C", 0.0, 0.6667, 0.0703], ["C", 0.0, 0.1667, 0.0703], ["Si", 0.1667, 0.5, 0.1126], ["Si", 0.3333, 0.8333, 0.1126], ["Si", 0.1667, 1.0, 0.1126], ["Si", 0.3333, 0.3333, 0.1126], ["Si", 0.5, 0.6667, 0.1126], ["Si", 0.5, 0.1667, 0.1126], ["Si", 0.6667, 0.5, 0.1126], ["Si", 0.8333, 0.8333, 0.1126], ["Si", 0.6667, 1.0, 0.1126], ["Si", 0.8333, 0.3333, 0.1126], ["Si", 0.0, 0.6667, 0.1126], ["Si", 0.0, 0.1667, 0.1126], ["C", 0.1667, 0.6667, 0.1268], ["C", 0.3333, 0.0, 0.1268], ["C", 0.1667, 0.1667, 0.1268], ["C", 0.3333, 0.5, 0.1268], ["C", 0.5, 0.8333, 0.1268], ["C", 0.5, 0.3333, 0.1268], ["C", 0.6667, 0.6667, 0.1268], ["C", 0.8333, 0.0, 0.1268], ["C", 0.6667, 0.1667, 0.1268], ["C", 0.8333, 0.5, 0.1268], ["C", 0.0, 0.8333, 0.1268], ["C", 0.0, 0.3333, 0.1268], ["Si", 0.1667, 0.6667, 0.169], ["Si", 0.3333, 0.0, 0.169], ["Si", 0.1667, 0.1667, 0.169], ["Si", 0.3333, 0.5, 0.169], ["Si", 0.5, 0.8333, 0.169], ["Si", 0.5, 0.3333, 0.169], ["Si", 0.6667, 0.6667, 0.169], ["Si", 0.8333, 0.0, 0.169], ["Si", 0.6667, 0.1667, 0.169], ["Si", 0.8333, 0.5, 0.169], ["Si", 0.0, 0.8333, 0.169], ["Si", 0.0, 0.3333, 0.169], ["C", 1.0, 0.5, 0.1829], ["C", 0.1667, 0.8333, 0.1829], ["C", 0.0, 0.0, 0.1829], ["C", 0.1667, 0.3333, 0.1829], ["C", 0.3333, 0.6667, 0.1829], ["C", 0.3333, 0.1667, 0.1829], ["C", 0.5, 0.5, 0.1829], ["C", 0.6667, 0.8333, 0.1829], ["C", 0.5, 1.0, 0.1829], ["C", 0.6667, 0.3333, 0.1829], ["C", 0.8333, 0.6667, 0.1829], ["C", 0.8333, 0.1667, 0.1829], ["Si", 1.0, 0.5, 0.2253], ["Si", 0.1667, 0.8333, 0.2253], ["Si", 0.0, 0.0, 0.2253], ["Si", 0.1667, 0.3333, 0.2253], ["Si", 0.3333, 0.6667, 0.2253], ["Si", 0.3333, 0.1667, 0.2253], ["Si", 0.5, 0.5, 0.2253], ["Si", 0.6667, 0.8333, 0.2253], ["Si", 0.5, 1.0, 0.2253], ["Si", 0.6667, 0.3333, 0.2253], ["Si", 0.8333, 0.6667, 0.2253], ["Si", 0.8333, 0.1667, 0.2253], ["C", 0.1667, 0.6667, 0.2394], ["C", 0.3333, 0.0, 0.2394], ["C", 0.1667, 0.1667, 0.2394], ["C", 0.3333, 0.5, 0.2394], ["C", 0.5, 0.8333, 0.2394], ["C", 0.5, 0.3333, 0.2394], ["C", 0.6667, 0.6667, 0.2394], ["C", 0.8333, 0.0, 0.2394], ["C", 0.6667, 0.1667, 0.2394], ["C", 0.8333, 0.5, 0.2394], ["C", 0.0, 0.8333, 0.2394], ["C", 0.0, 0.3333, 0.2394], ["H", 0.1667, 0.6667, 0.2633], ["H", 0.3333, 0.0, 0.2633], ["H", 0.1667, 0.1667, 0.2633], ["H", 0.3333, 0.5, 0.2633], ["H", 0.5, 0.8333, 0.2633], ["H", 0.5, 0.3333, 0.2633], ["H", 0.6667, 0.6667, 0.2633], ["H", 0.8333, 0.0, 0.2633], ["H", 0.6667, 0.1667, 0.2633], ["H", 0.8333, 0.5, 0.2633], ["H", 0.0, 0.8333, 0.2633], ["H", 0.0, 0.3333, 0.2633], ["N", 0.1349, 0.8068, 0.651], ["Si", 0.6976, 0.0249, 0.6717], ["O", 0.1699, 0.5748, 0.9276], ["O", 0.1808, 0.103, 0.9048], ["O", 0.8408, 0.6813, 0.8608], ["O", 0.2675, 0.6554, 0.8007], ["O", 0.0991, 0.2609, 0.8684], ["O", 0.6365, 0.3108, 0.6508], ["O", 0.0268, 0.153, 0.7428], ["O", 0.7447, 0.9976, 0.9246], ["O", 0.6248, 0.3003, 0.8546], ["N", 0.8566, 0.8351, 0.9107], ["O", 0.0849, 0.9599, 0.7581], ["Si", 0.3313, 0.2029, 0.9228], ["O", 0.1728, 0.7924, 0.8553], ["Si", 0.8483, 0.3386, 0.9019], ["O", 0.4139, 0.3706, 0.6952], ["O", 0.6872, 0.886, 0.6508], ["Si", 0.6537, 0.1667, 0.7343], ["O", 0.029, 0.5322, 0.7698], ["O", 0.5435, 0.0259, 0.9609], ["Si", 0.3355, 0.3829, 0.9524], ["O", 0.8582, 0.4828, 0.9161], ["O", 0.3178, 0.175, 0.649], ["Si", 0.3264, 0.2041, 0.6844], ["Si", 0.6525, 0.8233, 0.7197], ["Si", 0.472, 0.5347, 0.6838], ["O", 0.6658, 0.7991, 0.756], ["O", 0.0115, 0.9799, 0.6491], ["N", 0.1757, 0.3692, 0.9636], ["O", 0.391, 0.0418, 0.8564], ["Si", 0.0634, 0.389, 0.8585], ["Si", 0.1735, 0.1625, 0.872], ["O", 0.7567, 0.7344, 0.8077], ["Si", 0.3981, 0.3721, 0.7707], ["O", 0.8254, 0.2072, 0.7495], ["O", 0.2494, 0.9825, 0.8069], ["Si", 0.1489, 0.1075, 0.7392], ["O", 0.2147, 0.8142, 0.7617], ["Si", 0.9951, 0.8311, 0.6633], ["N", 0.3298, 0.2146, 0.9604], ["Si", 0.5077, 0.7105, 0.8465], ["O", 0.6683, 0.3735, 0.9615], ["Si", 0.2593, 0.7298, 0.8751], ["O", 0.6681, 0.5499, 0.9114], ["O", 0.9807, 0.2925, 0.7], ["Si", 0.905, 0.1534, 0.7218], ["Si", 0.7727, 0.344, 0.8356], ["N", 0.6774, 0.1535, 0.698], ["Si", 0.1994, 0.66, 0.7685], ["O", 0.1216, 0.0199, 0.851], ["Si", 0.6966, 0.8304, 0.7918], ["O", 0.358, 0.7174, 0.9646], ["O", 0.6917, 0.8219, 0.9649], ["Si", 0.2555, 0.5032, 0.8088], ["O", 0.1796, 0.1066, 0.7037], ["O", 0.566, 0.7987, 0.8149], ["O", 0.1666, 0.5529, 0.8709], ["O", 0.2062, 0.7034, 0.698], ["Si", 0.0155, 0.3322, 0.6647], ["O", 0.9863, 0.4729, 0.9671], ["O", 0.7525, 0.2255, 0.8094], ["O", 0.9385, 0.794, 0.6984], ["Si", 0.7765, 0.6574, 0.688], ["Si", 0.5654, 0.1674, 0.6727], ["O", 0.2882, 0.6252, 0.7448], ["Si", 0.1349, 0.8806, 0.7818], ["N", 0.1498, 0.3176, 0.6512], ["O", 0.4829, 0.5135, 0.9663], ["O", 0.8453, 0.1789, 0.6505], ["N", 0.8136, 0.497, 0.8159], ["O", 0.5362, 0.4769, 0.7506], ["Si", 0.7382, 0.1189, 0.7828], ["N", 0.8855, 0.3454, 0.8637], ["O", 0.417, 0.7764, 0.8614], ["Si", 0.9137, 0.5724, 0.784], ["O", 0.4616, 0.1944, 0.9062], ["Si", 0.1628, 0.6688, 0.663], ["O", 0.5033, 0.5301, 0.6488], ["N", 0.388, 0.5318, 0.8345], ["N", 0.359, 0.2715, 0.8604], ["O", 0.0961, 0.396, 0.8223], ["Si", 0.3374, 0.6865, 0.7116], ["Si", 0.6957, 0.098, 0.9412], ["Si", 0.073, 0.424, 0.9443], ["O", 0.5864, 0.0518, 0.7632], ["O", 0.3495, 0.367, 0.9171], ["O", 0.3426, 0.5606, 0.6933], ["Si", 0.6725, 0.4621, 0.7378], ["O", 0.4634, 0.3553, 0.8034], ["Si", 0.4135, 0.3917, 0.8342], ["O", 0.9664, 0.0015, 0.9614], ["Si", 0.2528, 0.7373, 0.9407], ["O", 0.288, 0.4287, 0.7804], ["N", 0.6325, 0.6764, 0.6992], ["O", 0.7278, 0.5003, 0.7036], ["Si", 0.4703, 0.2013, 0.8703], ["O", 0.8115, 0.5694, 0.7573], ["O", 0.6268, 0.2957, 0.7442], ["O", 0.9794, 0.3212, 0.9167], ["Si", 0.8206, 0.9085, 0.9388], ["O", 0.8314, 0.6472, 0.9623], ["N", 0.832, 0.6817, 0.6515], ["Si", 0.8527, 0.6751, 0.8255], ["O", 0.298, 0.8133, 0.9077], ["O", 0.8253, 0.1842, 0.966], ["Si", 0.7497, 0.7002, 0.8899], ["O", 0.4338, 0.1443, 0.6942], ["O", 0.3013, 0.2189, 0.7551], ["Si", 0.2281, 0.9539, 0.8426], ["O", 0.5003, 0.8257, 0.7136], ["N", 0.0208, 0.4955, 0.6533], ["O", 0.6156, 0.6982, 0.8694], ["N", 0.7833, 0.9901, 0.7053], ["N", 0.9983, 0.7416, 0.8005], ["O", 0.7928, 0.0094, 0.7926], ["N", 0.544, 0.0213, 0.6527], ["Si", 0.7527, 0.5145, 0.9379], ["O", 0.6996, 0.2023, 0.9142], ["O", 0.1768, 0.8114, 0.9604], ["O", 0.3128, 0.6915, 0.6474]]}, "structure_after_r2scan": {"lattice_angstrom": [[9.228, 5.328, 0.0], [-9.228, 5.328, 0.0], [0.0, 0.0, 44.704]], "sites_fractional": [["Si", 0.9989, 0.4953, 0.6138], ["Si", 0.1618, 0.8286, 0.6124], ["Si", 0.0023, 0.997, 0.6127], ["Si", 0.1648, 0.3283, 0.6143], ["Si", 0.3302, 0.6678, 0.6116], ["Si", 0.3291, 0.1663, 0.6127], ["Si", 0.4972, 0.5029, 0.6126], ["Si", 0.6691, 0.8396, 0.6144], ["Si", 0.5052, 0.9983, 0.6145], ["Si", 0.6601, 0.3271, 0.6139], ["Si", 0.8264, 0.6621, 0.6134], ["Si", 0.8352, 0.1669, 0.6115], ["C", 0.1621, 0.6636, 0.5979], ["C", 0.3343, 0.9986, 0.601], ["C", 0.1652, 0.1637, 0.5983], ["C", 0.3303, 0.4994, 0.5993], ["C", 0.5008, 0.8325, 0.5993], ["C", 0.4979, 0.3339, 0.5997], ["C", 0.6648, 0.6692, 0.5997], ["C", 0.8362, 0.0008, 0.5993], ["C", 0.6672, 0.1659, 0.5988], ["C", 0.8294, 0.4952, 0.6009], ["C", 0.996, 0.8287, 0.5982], ["C", 0.999, 0.332, 0.5985], ["Si", 0.1651, 0.6657, 0.5563], ["Si", 0.3337, 0.9995, 0.5574], ["Si", 0.1662, 0.1662, 0.5566], ["Si", 0.3325, 0.4996, 0.557], ["Si", 0.5005, 0.8333, 0.5569], ["Si", 0.4996, 0.3336, 0.557], ["Si", 0.6663, 0.6678, 0.5571], ["Si", 0.8342, 0.0001, 0.5568], ["Si", 0.6669, 0.1669, 0.5567], ["Si", 0.8327, 0.4988, 0.5574], ["Si", 0.9993, 0.8324, 0.5565], ["Si", 0.9998, 0.3333, 0.5566], ["C", 0.1667, 0.5, 0.5427], ["C", 0.3333, 0.8333, 0.5427], ["C", 0.1667, 1.0, 0.5427], ["C", 0.3333, 0.3333, 0.5427], ["C", 0.5, 0.6667, 0.5427], ["C", 0.5, 0.1667, 0.5427], ["C", 0.6667, 0.5, 0.5427], ["C", 0.8333, 0.8333, 0.5427], ["C", 0.6667, 1.0, 0.5427], ["C", 0.8333, 0.3333, 0.5427], ["C", 0.0, 0.6667, 0.5427], ["C", 0.0, 0.1667, 0.5427], ["Si", 0.1667, 0.5, 0.5004], ["Si", 0.3333, 0.8333, 0.5004], ["Si", 0.1667, 1.0, 0.5004], ["Si", 0.3333, 0.3333, 0.5004], ["Si", 0.5, 0.6667, 0.5004], ["Si", 0.5, 0.1667, 0.5004], ["Si", 0.6667, 0.5, 0.5004], ["Si", 0.8333, 0.8333, 0.5004], ["Si", 0.6667, 1.0, 0.5004], ["Si", 0.8333, 0.3333, 0.5004], ["Si", 0.0, 0.6667, 0.5004], ["Si", 0.0, 0.1667, 0.5004], ["C", 0.1667, 0.6667, 0.4863], ["C", 0.3333, 0.0, 0.4863], ["C", 0.1667, 0.1667, 0.4863], ["C", 0.3333, 0.5, 0.4863], ["C", 0.5, 0.8333, 0.4863], ["C", 0.5, 0.3333, 0.4863], ["C", 0.6667, 0.6667, 0.4863], ["C", 0.8333, 0.0, 0.4863], ["C", 0.6667, 0.1667, 0.4863], ["C", 0.8333, 0.5, 0.4863], ["C", 0.0, 0.8333, 0.4863], ["C", 0.0, 0.3333, 0.4863], ["Si", 0.1667, 0.6667, 0.444], ["Si", 0.3333, 0.0, 0.444], ["Si", 0.1667, 0.1667, 0.444], ["Si", 0.3333, 0.5, 0.444], ["Si", 0.5, 0.8333, 0.444], ["Si", 0.5, 0.3333, 0.444], ["Si", 0.6667, 0.6667, 0.444], ["Si", 0.8333, 0.0, 0.444], ["Si", 0.6667, 0.1667, 0.444], ["Si", 0.8333, 0.5, 0.444], ["Si", 0.0, 0.8333, 0.444], ["Si", 0.0, 0.3333, 0.444], ["C", 1.0, 0.5, 0.4301], ["C", 0.1667, 0.8333, 0.4301], ["C", 0.0, 0.0, 0.4301], ["C", 0.1667, 0.3333, 0.4301], ["C", 0.3333, 0.6667, 0.4301], ["C", 0.3333, 0.1667, 0.4301], ["C", 0.5, 0.5, 0.4301], ["C", 0.6667, 0.8333, 0.4301], ["C", 0.5, 1.0, 0.4301], ["C", 0.6667, 0.3333, 0.4301], ["C", 0.8333, 0.6667, 0.4301], ["C", 0.8333, 0.1667, 0.4301], ["Si", 1.0, 0.5, 0.3877], ["Si", 0.1667, 0.8333, 0.3877], ["Si", 0.0, 0.0, 0.3877], ["Si", 0.1667, 0.3333, 0.3877], ["Si", 0.3333, 0.6667, 0.3877], ["Si", 0.3333, 0.1667, 0.3877], ["Si", 0.5, 0.5, 0.3877], ["Si", 0.6667, 0.8333, 0.3877], ["Si", 0.5, 1.0, 0.3877], ["Si", 0.6667, 0.3333, 0.3877], ["Si", 0.8333, 0.6667, 0.3877], ["Si", 0.8333, 0.1667, 0.3877], ["C", 0.1667, 0.6667, 0.3736], ["C", 0.3333, 0.0, 0.3736], ["C", 0.1667, 0.1667, 0.3736], ["C", 0.3333, 0.5, 0.3736], ["C", 0.5, 0.8333, 0.3736], ["C", 0.5, 0.3333, 0.3736], ["C", 0.6667, 0.6667, 0.3736], ["C", 0.8333, 0.0, 0.3736], ["C", 0.6667, 0.1667, 0.3736], ["C", 0.8333, 0.5, 0.3736], ["C", 0.0, 0.8333, 0.3736], ["C", 0.0, 0.3333, 0.3736], ["H", 0.1667, 0.6667, 0.3497], ["H", 0.3333, 0.0, 0.3497], ["H", 0.1667, 0.1667, 0.3497], ["H", 0.3333, 0.5, 0.3497], ["H", 0.5, 0.8333, 0.3497], ["H", 0.5, 0.3333, 0.3497], ["H", 0.6667, 0.6667, 0.3497], ["H", 0.8333, 0.0, 0.3497], ["H", 0.6667, 0.1667, 0.3497], ["H", 0.8333, 0.5, 0.3497], ["H", 0.0, 0.8333, 0.3497], ["H", 0.0, 0.3333, 0.3497], ["Si", 0.9978, 0.4956, 0.0029], ["Si", 0.1686, 0.8297, 0.997], ["Si", 0.9941, 0.001, 0.9973], ["Si", 0.165, 0.3382, 0.002], ["Si", 0.3396, 0.6752, 0.0006], ["Si", 0.3323, 0.1708, 0.9979], ["Si", 0.5002, 0.5046, 0.0024], ["Si", 0.672, 0.831, 0.0003], ["Si", 0.5102, 0.0053, 0.9979], ["Si", 0.6672, 0.3414, 0.9987], ["Si", 0.8344, 0.6629, 0.9987], ["Si", 0.8318, 0.1688, 0.0021], ["C", 0.1674, 0.6668, 0.0139], ["C", 0.3361, 0.0012, 0.01], ["C", 0.1641, 0.1665, 0.0128], ["C", 0.3341, 0.5054, 0.0153], ["C", 0.507, 0.8385, 0.0138], ["C", 0.4989, 0.3345, 0.0138], ["C", 0.6702, 0.6655, 0.0146], ["C", 0.833, 0.0013, 0.0145], ["C", 0.6662, 0.173, 0.0138], ["C", 0.8338, 0.5007, 0.0147], ["C", 0.0021, 0.8347, 0.0107], ["C", 0.9989, 0.3314, 0.0162], ["Si", 0.1668, 0.667, 0.0562], ["Si", 0.3339, 0.0003, 0.0548], ["Si", 0.1656, 0.1659, 0.0556], ["Si", 0.3334, 0.5014, 0.0569], ["Si", 0.5019, 0.8348, 0.0561], ["Si", 0.4998, 0.333, 0.0561], ["Si", 0.6676, 0.6663, 0.0565], ["Si", 0.8334, 0.0001, 0.0563], ["Si", 0.6659, 0.1679, 0.0561], ["Si", 0.8327, 0.4999, 0.0565], ["Si", 0.0005, 0.8335, 0.0549], ["Si", 0.9998, 0.3324, 0.0575], ["C", 0.1667, 0.5, 0.0703], ["C", 0.3333, 0.8333, 0.0703], ["C", 0.1667, 1.0, 0.0703], ["C", 0.3333, 0.3333, 0.0703], ["C", 0.5, 0.6667, 0.0703], ["C", 0.5, 0.1667, 0.0703], ["C", 0.6667, 0.5, 0.0703], ["C", 0.8333, 0.8333, 0.0703], ["C", 0.6667, 1.0, 0.0703], ["C", 0.8333, 0.3333, 0.0703], ["C", 0.0, 0.6667, 0.0703], ["C", 0.0, 0.1667, 0.0703], ["Si", 0.1667, 0.5, 0.1126], ["Si", 0.3333, 0.8333, 0.1126], ["Si", 0.1667, 1.0, 0.1126], ["Si", 0.3333, 0.3333, 0.1126], ["Si", 0.5, 0.6667, 0.1126], ["Si", 0.5, 0.1667, 0.1126], ["Si", 0.6667, 0.5, 0.1126], ["Si", 0.8333, 0.8333, 0.1126], ["Si", 0.6667, 1.0, 0.1126], ["Si", 0.8333, 0.3333, 0.1126], ["Si", 0.0, 0.6667, 0.1126], ["Si", 0.0, 0.1667, 0.1126], ["C", 0.1667, 0.6667, 0.1268], ["C", 0.3333, 0.0, 0.1268], ["C", 0.1667, 0.1667, 0.1268], ["C", 0.3333, 0.5, 0.1268], ["C", 0.5, 0.8333, 0.1268], ["C", 0.5, 0.3333, 0.1268], ["C", 0.6667, 0.6667, 0.1268], ["C", 0.8333, 0.0, 0.1268], ["C", 0.6667, 0.1667, 0.1268], ["C", 0.8333, 0.5, 0.1268], ["C", 0.0, 0.8333, 0.1268], ["C", 0.0, 0.3333, 0.1268], ["Si", 0.1667, 0.6667, 0.169], ["Si", 0.3333, 0.0, 0.169], ["Si", 0.1667, 0.1667, 0.169], ["Si", 0.3333, 0.5, 0.169], ["Si", 0.5, 0.8333, 0.169], ["Si", 0.5, 0.3333, 0.169], ["Si", 0.6667, 0.6667, 0.169], ["Si", 0.8333, 0.0, 0.169], ["Si", 0.6667, 0.1667, 0.169], ["Si", 0.8333, 0.5, 0.169], ["Si", 0.0, 0.8333, 0.169], ["Si", 0.0, 0.3333, 0.169], ["C", 1.0, 0.5, 0.1829], ["C", 0.1667, 0.8333, 0.1829], ["C", 0.0, 0.0, 0.1829], ["C", 0.1667, 0.3333, 0.1829], ["C", 0.3333, 0.6667, 0.1829], ["C", 0.3333, 0.1667, 0.1829], ["C", 0.5, 0.5, 0.1829], ["C", 0.6667, 0.8333, 0.1829], ["C", 0.5, 1.0, 0.1829], ["C", 0.6667, 0.3333, 0.1829], ["C", 0.8333, 0.6667, 0.1829], ["C", 0.8333, 0.1667, 0.1829], ["Si", 1.0, 0.5, 0.2253], ["Si", 0.1667, 0.8333, 0.2253], ["Si", 0.0, 0.0, 0.2253], ["Si", 0.1667, 0.3333, 0.2253], ["Si", 0.3333, 0.6667, 0.2253], ["Si", 0.3333, 0.1667, 0.2253], ["Si", 0.5, 0.5, 0.2253], ["Si", 0.6667, 0.8333, 0.2253], ["Si", 0.5, 1.0, 0.2253], ["Si", 0.6667, 0.3333, 0.2253], ["Si", 0.8333, 0.6667, 0.2253], ["Si", 0.8333, 0.1667, 0.2253], ["C", 0.1667, 0.6667, 0.2394], ["C", 0.3333, 0.0, 0.2394], ["C", 0.1667, 0.1667, 0.2394], ["C", 0.3333, 0.5, 0.2394], ["C", 0.5, 0.8333, 0.2394], ["C", 0.5, 0.3333, 0.2394], ["C", 0.6667, 0.6667, 0.2394], ["C", 0.8333, 0.0, 0.2394], ["C", 0.6667, 0.1667, 0.2394], ["C", 0.8333, 0.5, 0.2394], ["C", 0.0, 0.8333, 0.2394], ["C", 0.0, 0.3333, 0.2394], ["H", 0.1667, 0.6667, 0.2633], ["H", 0.3333, 0.0, 0.2633], ["H", 0.1667, 0.1667, 0.2633], ["H", 0.3333, 0.5, 0.2633], ["H", 0.5, 0.8333, 0.2633], ["H", 0.5, 0.3333, 0.2633], ["H", 0.6667, 0.6667, 0.2633], ["H", 0.8333, 0.0, 0.2633], ["H", 0.6667, 0.1667, 0.2633], ["H", 0.8333, 0.5, 0.2633], ["H", 0.0, 0.8333, 0.2633], ["H", 0.0, 0.3333, 0.2633], ["N", 0.133, 0.7998, 0.6513], ["Si", 0.6979, 0.0175, 0.6714], ["O", 0.1641, 0.5695, 0.9275], ["O", 0.1809, 0.0866, 0.9053], ["O", 0.8428, 0.6674, 0.8612], ["O", 0.2671, 0.6325, 0.8009], ["O", 0.095, 0.2378, 0.8688], ["O", 0.6375, 0.3049, 0.6508], ["O", 0.0283, 0.1343, 0.7424], ["O", 0.7447, 0.9903, 0.9244], ["O", 0.6233, 0.2812, 0.8548], ["N", 0.8534, 0.8256, 0.9104], ["O", 0.0894, 0.9428, 0.7583], ["Si", 0.3301, 0.1919, 0.923], ["O", 0.1739, 0.77, 0.8551], ["Si", 0.8501, 0.3292, 0.902], ["O", 0.4081, 0.3592, 0.6958], ["O", 0.6857, 0.8787, 0.6507], ["Si", 0.6583, 0.1548, 0.7346], ["O", 0.0266, 0.5109, 0.7708], ["O", 0.544, 0.019, 0.9609], ["Si", 0.3339, 0.3752, 0.9517], ["O", 0.8598, 0.4737, 0.916], ["O", 0.3182, 0.1681, 0.649], ["Si", 0.3261, 0.1935, 0.6844], ["Si", 0.6513, 0.8113, 0.7198], ["Si", 0.4693, 0.5231, 0.6837], ["O", 0.6671, 0.7848, 0.7559], ["O", 0.0095, 0.9729, 0.6494], ["N", 0.1768, 0.3656, 0.9633], ["O", 0.3911, 0.021, 0.8575], ["Si", 0.0635, 0.369, 0.8588], ["Si", 0.1715, 0.1413, 0.8721], ["O", 0.7597, 0.7206, 0.8078], ["Si", 0.3993, 0.3529, 0.7706], ["O", 0.8294, 0.1926, 0.7497], ["O", 0.2511, 0.9636, 0.8075], ["Si", 0.1507, 0.0889, 0.739], ["O", 0.2144, 0.7926, 0.7625], ["Si", 0.994, 0.8247, 0.6636], ["N", 0.3285, 0.2081, 0.9603], ["Si", 0.5074, 0.6905, 0.846], ["O", 0.6691, 0.3662, 0.9616], ["Si", 0.2612, 0.7102, 0.8755], ["O", 0.6692, 0.5382, 0.9115], ["O", 0.9826, 0.2809, 0.7003], ["Si", 0.9088, 0.1398, 0.7216], ["Si", 0.7724, 0.3272, 0.8358], ["N", 0.6772, 0.143, 0.6981], ["Si", 0.1973, 0.6375, 0.7691], ["O", 0.1205, 0.9968, 0.8517], ["Si", 0.6974, 0.8142, 0.7917], ["O", 0.3563, 0.7089, 0.9644], ["O", 0.6916, 0.8161, 0.9648], ["Si", 0.2555, 0.4806, 0.809], ["O", 0.1802, 0.0891, 0.7035], ["O", 0.5648, 0.7794, 0.8144], ["O", 0.1706, 0.5323, 0.8714], ["O", 0.2063, 0.6944, 0.6986], ["Si", 0.016, 0.3256, 0.665], ["O", 0.984, 0.4651, 0.9672], ["O", 0.7552, 0.2103, 0.8095], ["O", 0.9365, 0.7854, 0.6987], ["Si", 0.7756, 0.6482, 0.6878], ["Si", 0.5684, 0.1617, 0.6727], ["O", 0.2833, 0.6029, 0.7446], ["Si", 0.1366, 0.862, 0.7824], ["N", 0.1491, 0.3106, 0.6512], ["O", 0.4809, 0.5051, 0.9658], ["O", 0.846, 0.1738, 0.6506], ["N", 0.8117, 0.4803, 0.8164], ["O", 0.5375, 0.4615, 0.7508], ["Si", 0.7413, 0.1038, 0.7829], ["N", 0.8867, 0.3314, 0.8638], ["O", 0.4178, 0.7564, 0.8613], ["Si", 0.913, 0.5544, 0.7845], ["O", 0.4598, 0.1807, 0.9067], ["Si", 0.1631, 0.6631, 0.6634], ["O", 0.5023, 0.5186, 0.6489], ["N", 0.3904, 0.5115, 0.8343], ["N", 0.3563, 0.2491, 0.8601], ["O", 0.0967, 0.3736, 0.8227], ["Si", 0.3351, 0.6735, 0.7121], ["Si", 0.6956, 0.0901, 0.9413], ["Si", 0.0722, 0.4182, 0.9444], ["O", 0.5901, 0.0391, 0.7632], ["O", 0.3467, 0.3551, 0.9164], ["O", 0.3411, 0.5519, 0.6925], ["Si", 0.6754, 0.45, 0.7379], ["O", 0.4639, 0.3342, 0.8031], ["Si", 0.4179, 0.3725, 0.8342], ["O", 0.9658, 0.9949, 0.961], ["Si", 0.2535, 0.7319, 0.9405], ["O", 0.2867, 0.4059, 0.7804], ["N", 0.6298, 0.6645, 0.6991], ["O", 0.7288, 0.4915, 0.7035], ["Si", 0.4691, 0.1816, 0.8708], ["O", 0.8142, 0.5555, 0.7575], ["O", 0.6328, 0.2845, 0.7443], ["O", 0.9815, 0.3132, 0.9168], ["Si", 0.8197, 0.9004, 0.9387], ["O", 0.8322, 0.6402, 0.9621], ["N", 0.8318, 0.6758, 0.6516], ["Si", 0.8538, 0.6598, 0.8258], ["O", 0.3037, 0.803, 0.9072], ["O", 0.8253, 0.1776, 0.9658], ["Si", 0.7501, 0.6875, 0.89], ["O", 0.4371, 0.1392, 0.6942], ["O", 0.3043, 0.2004, 0.7546], ["Si", 0.229, 0.933, 0.8433], ["O", 0.4977, 0.8122, 0.7149], ["N", 0.0221, 0.4897, 0.6536], ["O", 0.6162, 0.6794, 0.8688], ["N", 0.781, 0.9787, 0.7053], ["N", 0.9989, 0.7237, 0.801], ["O", 0.7941, 0.9932, 0.7929], ["N", 0.5464, 0.0169, 0.6525], ["Si", 0.7551, 0.5057, 0.9382], ["O", 0.7006, 0.1943, 0.9141], ["O", 0.1803, 0.8093, 0.96], ["O", 0.3132, 0.6891, 0.6474]]}, "definitions": "The barrier for holes is the channel's valence edge less the insulator's, and that for electrons is the insulator's conduction edge less the channel's. By our own rule, the glass's valence edge passes over one filled level for every 20 anions, which in oxides usually puts it 0.2 to 0.7 eV under the highest, and with nitrogen can put it further. Its conduction edge passes over up to as many empty levels that are spread over fewer than ten atoms.", "run_times": ["r²SCAN and HSE06 on the channel's crystal (8 atoms): 8 s on 16 vCPUs (Intel Xeon).", "melt, quench and vibrations of the glass with PET-MAD, 6 runs (121 atoms): 1,526 to 1,768 s each on 4 vCPUs (Intel Xeon).", "r²SCAN relaxation of the glass in the DFT code, 6 runs (121 atoms): 119 to 493 s each on 16 vCPUs (AMD EPYC, Intel Xeon).", "levels of the glass in the DFT code, once with HSE06 and twice with dielectric-dependent PBE0, 6 runs (121 atoms): 172 to 542 s each on 16 vCPUs (AMD EPYC, Intel Xeon).", "melt and quench of the insulator on the channel with PET-MAD, 10 runs (289 atoms): 867 to 2,066 s each on 16 vCPUs (AMD EPYC, Intel Xeon).", "r²SCAN relaxation of the stack in the DFT code, 10 runs (385 atoms): 132 to 628 s each on 16 vCPUs (AMD EPYC, Intel Xeon)."]}